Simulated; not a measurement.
{"formula": "Rb4P2S6·6H2O", "space_group": "P2_1/c", "property": "spin–orbit splittings at the band edges", "method": {"name": "r²SCAN with spin–orbit coupling", "program": "dft", "known_error": "In our tests on 11 semiconductors with no atom heavier than tellurium, r²SCAN's split-off energies were typically 5% under the measured ones (in Carrier and Wei, arXiv:cond-mat/0403409), while its gaps are usually too narrow, and its spin splittings have had only one test against measurement (Sakano et al., arXiv:1205.3005)."}, "notes": ["The bands, and so the gap, were made self-consistent with spin–orbit coupling, with no atom moved.", "The crystal has an inversion, which with time reversal keeps every level twofold, so no band's spins are split.", "Coordinates of k are in the reciprocal axes of the conventional cell.", "The remaining notes are on the crystal's structure and ground state.", "The gap in r²SCAN is typically 20 to 30% too narrow, by our tests."], "values": {"r²SCAN_gap_without_the_coupling_eV": 3.83, "r²SCAN_gap_with_the_coupling_eV": 3.83, "valence_top_at": "Γ", "conduction_bottom_at": "near k = (0.21, 0, 0.31)", "valence_spin_splitting_meV": 0, "valence_spin_splitting_coefficient_α_eV_Å": 0, "conduction_spin_splitting_meV": 0, "conduction_spin_splitting_coefficient_α_eV_Å": 0}, "structure": {"cell": {"a": 9.101, "b": 12.833, "c": 9.164, "beta": 114.94}, "sites": [["Rb", "4e", 0.1077, 0.1881, 0.1766], ["Rb", "4e", 0.3516, 0.6343, 0.8984], ["H", "4e", 0.2214, 0.5507, 0.4722], ["H", "4e", 0.3734, 0.6238, 0.5455], ["H", "4e", 0.3956, 0.0304, 0.1647], ["H", "4e", 0.3796, 0.1553, 0.8321], ["H", "4e", 0.4121, 0.158, 0.0141], ["H", "4e", 0.4565, 0.605, 0.2532], ["P", "4e", 0.1127, 0.5007, 0.1179], ["O", "4e", 0.2951, 0.5848, 0.5718], ["O", "4e", 0.4253, 0.1023, 0.2036], ["O", "4e", 0.4432, 0.1904, 0.9345], ["S", "4e", 0.0466, 0.0585, 0.7867], ["S", "4e", 0.1819, 0.652, 0.1584], ["S", "4e", 0.2728, 0.0914, 0.5773]], "relaxed_in": "r²SCAN", "starting_structure": "a calculated one from the Materials Project"}, "ground_state": {"method": "r²SCAN", "program": "dft", "energy_above_hull_meV_per_atom": 6, "magnetic_order": "none"}, "notes_on_the_results": {"notes": ["Without the coupling, neither edge is a threefold level that lies clear of the other bands, so no split-off energy is given."]}, "run_times": {"this_property": ["r²SCAN+SOC single point with band energies (60 atoms, 12 k-points, with a search for the band edges over many further k-points): 35 s on 16 vCPUs (AMD EPYC)."]}}